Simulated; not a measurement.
{"step": "SiH3N(CH3)2* → N(CH3)2* + SiH3*", "covered_by": "PF3*, 6 in the cell, or 3.8 a nm²", "face": "MnP-type RhSi(011)", "about": "Part of a network of reactions for the thermal atomic layer deposition of RhSi on itself. The slab was cut from the crystal at rev-vdW-DF2's lattice (a = 5.570, b = 3.107, c = 6.393 Å), and is 7.0 Å thick, with its lowest 50% of atoms held and Si outermost. In rev-vdW-DF2 it had the lowest surface energy of 38 endings of 9 low-index faces that aren't polar, each in its smallest cell, at chemical potentials midway between those of the film's equilibria with its two neighbouring solids. In rev-vdW-DF2's tests of this slab with Cl, CO and an adatom, a finer k-mesh than the energies' moved an energy of adsorption by up to 0.02 eV (1.2%), and more held layers by 0.05 eV (3.8%), where the percentages are of those energies' mean size. The film is taken to be this form of the crystal, though it may grow in another, or be amorphous.", "method": "Plane-wave PAW DFT in our DFT code. rev-vdW-DF2 made the structures and vibrations, from starts that learned potentials proposed, and r²SCAN+rVV10, optB88-vdW and RPBE are single points on those structures. optB88-vdW is close kin to rev-vdW-DF2, so their agreement shows little. RPBE has no dispersion, so it binds large fragments too weakly, to the slab and to each other. A star marks what is adsorbed. Energies are electronic, with no zero-point energy unless they say so. PET-MAD ran with D3 dispersion. The slab is Rh48Si48, with its lowest 48 atoms held, in a cell of 1.58 nm² by 25 Å, with a dipole correction. Its k-mesh is 2×2 shifted for structures and 2×2 shifted for energies, which are extrapolated from a Gaussian smearing of 0.2 eV. Each energy had a search for lower electronic states. rev-vdW-DF2's also tested for a magnet, and the other methods have spin only where it found one. In a bond or a structure the slab's atoms are marked (s) and the layer's (l), and z is from the slab's highest atom under the layer alone. Atoms count as bonded within 1.22 times the sum of their covalent radii plus 0.1 Å, and hollows of different stacking aren't told apart. Wavenumbers are with the slab held still, so by the reduced mass the stretch of a bond to one of its atoms is too low, by up to about half where that atom is much the lighter. The layer is held still too, so the stretch of a heavy atom's bond to one of its light atoms can be several times too low. The layer's copies are spectators, and whatever the equation names is added to them. Every structure has that same count, which stay whole on the slab but are arranged anew, and its energy is taken against the layer alone, as its own search arranged it, which needn't be the lowest way. What is added can squeeze the spectators into the rest of a small cell, which can cost more than on a wide face at this coverage. Only a metal atom that is added, bare or in a complex, may bond to spectators, and not if one of its ligands is their like. Any other bond to one counts as another species, and so as another step. Whether such a layer would form, or last at a process's temperature, isn't tested here. Each reactant and product is at its lowest found, in a cell of its own with the whole layer. But SiH3N(CH3)2* was sought by landing the free molecule, so a lower form may lie behind a barrier. A path may pass through such a form, and the values still count from the given one.", "the_layer_alone_in_rev-vdW-DF2": {"copies_by_their_bonds": {"P to 1 Rh": 6}}, "search": "The learned potential PET-MAD began 36 scans and 80 guesses with the bonds half made, tried tops in 112 further arrangements of the spectators, and refined the lowest. Another search began from a low pose of SiH3N(CH3)2* that DFT had relaxed, and DFT also tried pulling that apart. DFT tried only the lowest few paths, and a lower one may exist. Moves between sites, of the spectators too, are taken to be faster than the step.", "known_errors": ["Against 15 barriers of small molecules on Ru, Rh, Ir and NiAl, derived from measurements (three are those of functionals that match molecular beams, one of them RPBE), the mean absolute error was 0.41 eV (46% of the mean size) in rev-vdW-DF2, 0.50 (55%) in r²SCAN+rVV10, 0.35 (39%) in optB88-vdW and 0.16 (18%) in RPBE. On average rev-vdW-DF2 put the 7 from the gas 0.56 eV (77%) too low, the 5 splittings on the surface 0.29 eV (31%) too low and the 3 recombinations 0.28 eV (22%) too high. In rev-vdW-DF2, 29 differences between them of over 0.2 eV (0.87 on average) were 58% off, and 86% had the right sign. So rev-vdW-DF2 missed our pass mark (0.2 eV and 25%, with differences under 50% off and 85% right in sign). RPBE met it. Trends between faces are barely tested. No measured case had a halogen, a precursor or a large ligand, or was on Mo or a silicide.", "That check is of clean faces. Among spectators only two values were checked, water's binding among O on Ru and CO's barrier to burning among O on Rh (with 0.44 of a layer, against the measured 0.5), and the mean absolute error was 0.18 eV (20% of the mean size) in rev-vdW-DF2, 0.33 (37%) in r²SCAN+rVV10, 0.18 (21%) in optB88-vdW and 0.27 (30%) in RPBE. These are too few for a pass.", "A lower arrangement may exist. A fragment that is no step's reactant has seldom had such a start.", "Of 161 random states and tops on covered faces, a search twice as long from another seed found one lower by over 0.1 eV for 29 (18%), by 1.12 eV at most, and only a higher one for 25. It found one for 1 of the 2 that had none.", "In 14 random cases with no spin in the narrower cells, VASP's r²SCAN+rVV10 gave the saddles' heights over their two ends within 0.008 eV of this program's on average (1.0% of their mean size), and 0.04 eV at worst."], "outcome": "On the lowest proposed path DFT couldn't converge this step's saddle, so the barrier is only an estimate, which may be too high or too low. The top is no stationary point: DFT relaxed it with its reacting coordinates held where PET-MAD's path was highest, and with springs on any other bond within the adsorbate that was about to part. ", "top_above_the_reactants_eV": {"clean": {"rev-vdW-DF2": 0.69, "r²SCAN+rVV10": 0.78, "optB88-vdW": 0.63, "RPBE": 0.73}}, "top_above_the_free_molecule_eV": {"clean": {"rev-vdW-DF2": -1.07, "r²SCAN+rVV10": -1.2, "optB88-vdW": -1.07, "RPBE": 0.11}}, "entrance": "PET-MAD pressed the molecule through the layer onto the slab and lifted it off in several ways, and DFT relaxed only the highest point of the lowest one or two, with the height of its centre held and springs that keep its bonds from stretching far, which can raise it. A point whose layer then moved by over 0.8 Å is passed over, so the easiest way in may be lower. It lay 3.6 Å from the slab, and at -0.30 eV against the free molecule in rev-vdW-DF2. So no clear barrier over the gas was seen, but the potential may hide one further in. The layer moved by up to 0.6 Å in that relaxation, so a point further in may lie higher.", "in_rev-vdW-DF2": {"apart": {"SiH3N(CH3)2*": "N to 1 Si; Si to 1 Rh and 1 Si; H to 1 Rh"}, "at_the_top": {"bonds_to_the_slab_Å": {"N5–Si(s)": [1.77], "Si10–Rh(s)": [2.34, 2.5], "H13–Rh(s)": [1.68]}, "own_bonds_Å": {"C1–N5": 1.46, "N5–C6": 1.46, "Si10–H11": 1.48, "Si10–H12": 1.49, "Si10–H13": 1.72}, "bader_charge_e": -0.27, "bader_charges_e": {"C1": 0.33, "N5": -1.42, "C6": 0.33, "Si10": 1.98}, "work_function_eV": {"the_layer_alone": 5.35, "with_it": 5.01}, "wavenumbers_cm-1": "111i 91 127 156 194 260 274 281 290 303 343 371 434 514 586 808 910 941 1037 1074 1117 1146 1160 1235 1391 1410 1413 1425 1445 1470 1540 2156 2194 2902 2904 2956 2985 3034 3038", "to_the_nearest_spectators_Å": ["H8–F(l) 2.48", "H12–F(l) 2.51", "H8–F(l) 2.82"]}}, "notes": ["In RPBE the reactant lies above the free molecule at this structure, so barriers and rates from that state mean little there."], "doubts": ["Some of these results are doubtful; see the notes after them."], "notes_on_the_results": {"doubts": ["In rev-vdW-DF2 3 of 7 starts of SiH3N(CH3)2* didn't stay as they were. The lowest of those became SiH2N(CH3)2* + H*, 0.07 eV below the given state, which may be short-lived.", "On PET-MAD 7 of 56 starts of SiH3N(CH3)2* broke up, so it may split where it reaches the slab, as most of those starts put it in a ready hole in the layer. Its state is only the lowest that stayed whole.", "In rev-vdW-DF2 1 of 5 starts of SiH3N(CH3)2* on the clean face didn't stay as they were. The lowest of those became SiH2N(CH3)2* + H*, 0.16 eV below the given state, which may be short-lived.", "On PET-MAD 15 of 112 starts of SiH3N(CH3)2* on the clean face broke up, so it may split as it lands. Its state is only the lowest that stayed whole."]}, "run_times": ["a search for a fragment's layers with the learned potential PET-MAD (144 atoms): 4,945 s on 16 vCPUs (AMD EPYC).", "anneals by molecular dynamics, and relaxations with a learned potential, and not DFT (120 atoms): 71 s on one shared H100.", "relaxations with a learned potential, and not DFT (120 atoms): 2 s on one shared H100.", "rev-vdW-DF2 relaxation of a slab in our DFT code, 5 runs (120 atoms): 130 to 247 s each on 16 vCPUs (AMD EPYC, Intel Xeon).", "rev-vdW-DF2 single point on a slab in our DFT code, with a search for lower electronic states, 3 runs (120 to 133 atoms): 35 to 437 s each on 16 vCPUs (AMD EPYC, Intel Xeon).", "a search for a fragment's poses with the learned potential PET-MAD (109 atoms): 950 s on 16 vCPUs (AMD EPYC).", "a search for a step's saddles with the learned potential PET-MAD, 3 runs (109 to 133 atoms): 2,561 to 4,897 s each on 16 vCPUs (AMD EPYC, Intel Xeon).", "a search for a fragment's poses among spectators with the learned potential PET-MAD (133 atoms): 1,311 s on 16 vCPUs (AMD EPYC).", "rev-vdW-DF2 search for a saddle and its ends in our DFT code, with the learned potential PET-MAD choosing the steps, 3 runs (133 atoms): 1,543 to 4,699 s each on 16 vCPUs (Intel Xeon).", "r²SCAN+rVV10 single point on a slab in our DFT code, with a search for lower electronic states, 2 runs (120 to 133 atoms): 250 to 289 s each on 16 vCPUs (AMD EPYC, Intel Xeon).", "optB88-vdW single point on a slab in our DFT code, with a search for lower electronic states, 2 runs (120 to 133 atoms): 55 to 118 s each on 16 vCPUs (AMD EPYC, Intel Xeon).", "RPBE single point on a slab in our DFT code, with a search for lower electronic states, 2 runs (120 to 133 atoms): 37 to 80 s each on 16 vCPUs (AMD EPYC, Intel Xeon).", "rev-vdW-DF2 force constants of an adsorbate by finite differences in our DFT code, 3 runs (133 atoms): 740 to 4,571 s each on 16 vCPUs (Intel Xeon)."]}